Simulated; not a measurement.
{"formula": "SrMg3(P2O7)2", "space_group": "P2_1/c", "property": "spin–orbit splittings at the band edges", "method": {"name": "r²SCAN with spin–orbit coupling", "program": "dft", "known_error": "In our tests on 11 semiconductors with no atom heavier than tellurium, r²SCAN's split-off energies were typically 5% under the measured ones (in Carrier and Wei, arXiv:cond-mat/0403409), while its gaps are usually too narrow, and its spin splittings have had only one test against measurement (Sakano et al., arXiv:1205.3005)."}, "notes": ["The bands, and so the gap, were made self-consistent with spin–orbit coupling, with no atom moved.", "The crystal has an inversion, which with time reversal keeps every level twofold, so no band's spins are split.", "The remaining notes are on the crystal's structure and ground state.", "The gap in r²SCAN is typically 20 to 30% too narrow, by our tests."], "structure": {"cell": {"a": 7.48, "b": 7.68, "c": 9.501, "beta": 112.17}, "sites": [["Sr", "2a", 0, 0, 0], ["Mg", "2b", 0.5, 0, 0], ["Mg", "4e", 0.3157, 0.124, 0.4719], ["P", "4e", 0.1046, 0.0586, 0.7015], ["P", "4e", 0.3873, 0.7048, 0.194], ["O", "4e", 0.0981, 0.5203, 0.8074], ["O", "4e", 0.1271, 0.1794, 0.5841], ["O", "4e", 0.1799, 0.6302, 0.1771], ["O", "4e", 0.2337, 0.1174, 0.8641], ["O", "4e", 0.3442, 0.6231, 0.6111], ["O", "4e", 0.4712, 0.5771, 0.1129], ["O", "4e", 0.4964, 0.711, 0.3648]], "relaxed_in": "r²SCAN", "starting_structure": "a guess, made by putting other elements into another crystal's structure, and relaxing or resizing it with learned potentials"}, "values": {"r²SCAN_gap_without_the_coupling_eV": 6.14, "r²SCAN_gap_with_the_coupling_eV": 6.14, "valence_top_at": "Γ", "conduction_bottom_at": "Γ", "valence_spin_splitting_meV": 0, "valence_spin_splitting_coefficient_α_eV_Å": 0, "conduction_spin_splitting_meV": 0, "conduction_spin_splitting_coefficient_α_eV_Å": 0}, "ground_state": {"method": "r²SCAN", "program": "dft", "energy_above_hull_meV_per_atom": 0, "magnetic_order": "none"}, "notes_on_the_results": {"notes": ["Without the coupling, neither edge is a threefold level that lies clear of the other bands, so no split-off energy is given."]}, "run_times": {"this_property": ["r²SCAN+SOC single point with band energies (44 atoms, 3×3×3 k-mesh, with a search for the band edges over many further k-points): 45 s on 16 vCPUs (AMD EPYC)."]}}